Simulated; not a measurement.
{"property": "how strain changes a hop's barrier", "host": "fcc Ir", "formula": "Ir", "defect": "an interstitial N", "symbol": "N_i", "method": "Plane-wave PAW DFT, in a supercell of 108 sites with 4×4×4 k-points, Methfessel–Paxton smearing of 0.2 eV and the defect's own symmetry, at 0 K and without vibrations, dispersion or spin–orbit coupling. The starts are the lowest form and the highest saddle of the lowest path for long-range travel that a search with elastic bands had found in r²SCAN, without strain and with an older build. PBEsol relaxed the atoms to 0.005 eV/Å without strain, and to 0.01 at each strain of the series. The saddle, to twice those forces, came from a minimum-mode search on 2×2×2 k-points that tested its curvature and order once but not its ends, and was mostly followed by relaxations across that mode and our own Newton steps along it. r²SCAN and RPBE each moved the atoms again, without strain. Each method has its own lattice and elastic constants, and its cutoff's middle is 510 eV in PBEsol, 570 eV in r²SCAN and 510 eV in RPBE. Each relaxed cell was searched for lower electronic states of that symmetry. A strained one starts from the unstrained structure and magnetic order, so another form may come lower under strain. Dipoles come from the stress less the perfect supercell's, averaged over the defect's own symmetry.", "known_error": "This kind missed its check against measurements. The main methods missed five measured migration volumes, all small and four of them in metals, by 93% of their mean size on average, and one in its sign. PBEsol came within 15% on average of ten activation volumes of diffusion in Cu, Ag, Au and Al, but those are mostly the vacancy's formation. Five interstitials' anisotropies at rest in bcc metals came within 4% on average, though four were measured only as one range. No compound or saddle's anisotropy was checked. The k-mesh suits the barrier and the migration volume, in which its error mostly cancels, but is coarse for each state's own relaxation volume and dipole. ", "definitions": "Strain and stress are positive in tension. The conventional cell's a lies along x and its b in the plane of x and y, and tensors are listed as xx, yy, zz, yz, xz and xy. The elastic dipole is minus the formation energy's slope in the strain, with the atoms' chemical potentials fixed. The relaxation volume is that energy's slope in the pressure, where 1 Å³ is 6.24 meV/GPa. It's the crystal's change of volume at a fixed number of sites. An atom's listed neighbours are only its nearest, and may leave out bonds that are over about a tenth longer. The barrier is the saddle's energy over the lowest form's, which needn't lie beside it, and leaves out the defect's formation. The migration dipole is the saddle's less the mean over the lowest form's orientations, and a positive migration volume means that pressure raises the barrier. Under biaxial strain the crystal is a film on the named plane with a free face, and under uniaxial stress a bar along the named direction with free sides, both by linear elasticity. Slopes are for the printed orientation under each equivalent plane or direction. The series takes at each sign the one that lowers the energy most, as if the defect could turn, and does so for the form and the saddle separately, so it gives the easiest copy of this hop, which needn't be enough for long-range travel. The barrier's slopes hold only while a strain splits the lowest form's orientations by less than kT.", "notes": ["At a uniaxial strain of -1% in PBEsol, the saddle may have changed its form, as its energy is 19 meV lower than the stresses account for."], "host_crystal": {"space_group": "Fm-3m", "a_b_c_Å": {"PBEsol": [3.83, 3.83, 3.83], "r²SCAN": [3.845, 3.845, 3.845], "RPBE": [3.886, 3.886, 3.886]}, "volume_per_atom_Å3": {"PBEsol": 14.04, "r²SCAN": 14.21, "RPBE": 14.67}, "bulk_modulus_GPa": {"PBEsol": 387, "r²SCAN": 378, "RPBE": 332}, "elastic_constants_in_PBEsol_GPa": {"C11": 649, "C12": 257, "C44": 286}}, "lowest_form": {"structure_in_PBEsol": {"point_group_within_0.04_Å": "-43m", "in_words": "One N lies between the sites, with 4 Ir at 1.90 Å.", "nearest_atoms_Å": ["N 0.00 0.00 0.00", "Ir -1.09 1.09 1.09", "Ir -1.09 -1.09 -1.09", "Ir 1.09 1.09 -1.09", "Ir 1.09 -1.09 1.09"]}, "Bader_charges_and_volumes_in_PBEsol": "N -0.88 e and 6.7 Å³", "elastic_dipole_eV": {"PBEsol": [24.7, 24.7, 24.7, 0.0, 0.0, 0.0], "r²SCAN": [24.8, 24.8, 24.8, 0.0, 0.0, 0.0], "RPBE": [22.5, 22.5, 22.5, 0.0, 0.0, 0.0]}, "relaxation_volume_Å3": {"PBEsol": 10.2, "r²SCAN": 10.5, "RPBE": 10.8}}, "saddle": {"structure_in_PBEsol": {"point_group_within_0.04_Å": "3m", "in_words": "One N lies between the sites, with 3 Ir at 1.85 Å and 4 Ir at 2.48 to 2.60 Å.", "nearest_atoms_Å": ["N 0.00 0.00 0.00", "Ir -1.70 -0.52 0.52", "Ir 0.52 1.70 0.52", "Ir 0.52 -0.52 -1.70", "Ir 0.44 -0.44 2.40", "Ir 2.40 -0.44 0.44", "Ir 0.44 -2.40 0.44", "Ir -1.50 1.50 -1.50"]}, "Bader_charges_and_volumes_in_PBEsol": "N -0.84 e and 6.6 Å³", "elastic_dipole_eV": {"PBEsol": [25.9, 25.9, 25.9, 4.8, -4.8, 4.8], "r²SCAN": [26.0, 26.0, 26.0, 4.5, -4.5, 4.5], "RPBE": [23.8, 23.8, 23.8, 4.0, -4.0, 4.0]}, "relaxation_volume_Å3": {"PBEsol": 10.7, "r²SCAN": 11.0, "RPBE": 11.5}}, "hop": {"largest_moves_between_its_ends": "N by (1.0, -1.0, 1.0) Å", "barrier_eV": {"PBEsol": 2.12, "r²SCAN": 2.3, "RPBE": 2.03}, "migration_dipole_eV": {"PBEsol": [1.2, 1.2, 1.2, 4.8, -4.8, 4.8], "r²SCAN": [1.2, 1.2, 1.2, 4.5, -4.5, 4.5], "RPBE": [1.4, 1.4, 1.4, 4.0, -4.0, 4.0]}, "migration_volume_Å3": {"PBEsol": 0.5, "r²SCAN": 0.5, "RPBE": 0.7}, "slopes_of_the_barrier": {"meV_per_%_of_biaxial_strain": {"(1 1 1), (1 -1 -1), (1 1 -1)": {"PBEsol": 31, "r²SCAN": 28, "RPBE": 20}, "(1 -1 1)": {"PBEsol": -164, "r²SCAN": -154, "RPBE": -140}}, "meV_per_%_of_strain_under_uniaxial_stress": {"[1 0 0], [0 1 0], [0 0 1]": {"PBEsol": -5, "r²SCAN": -5, "RPBE": -6}}}, "classical_rates_with_an_assumed_prefactor_of_1e13_per_s": {"at_400_°C": {"log10_of_hops_per_s": {"PBEsol": -2.9, "r²SCAN": -4.2, "RPBE": -2.2}, "factor_at_1_GPa_of_pressure": {"PBEsol": 0.95, "r²SCAN": 0.95, "RPBE": 0.93}, "range_of_the_methods_in_decades": 2.0}}}, "agreement_of_the_methods": "Each of the defect's volumes and slopes has 3 methods. Of the 5 that aren't close to zero, they agree on every sign, and their range is a median 14% of the largest size.", "series_in_PBEsol": {"hydrostatic_pressure": {"volume_change_%": [-1.5, 0.0, 1.5], "pressure_GPa": [6.04, 0.0, -5.58], "lowest_form": {"mean_distance_from_N_to_its_4_nearest_Ir_Å": [1.886, 1.895, 1.904]}, "saddle": {"mean_distance_from_N_to_its_3_nearest_Ir_Å": [1.84, 1.849, 1.857]}, "barrier_eV": [2.14, 2.122, 2.104]}, "biaxial_strain_on_(1 1 1)_unless_another_is_named": {"strain_%": [-2.0, -1.0, 0.0, 1.0, 2.0], "stress_GPa": [-19.63, -9.21, 0.0, 8.11, 15.22], "volume_change_per_unit_strain": 1.49, "lowest_form": {"mean_distance_from_N_to_its_4_nearest_Ir_Å": [1.878, 1.886, 1.895, 1.904, 1.912]}, "saddle": {"plane": ["(1 1 1)", "(1 1 1)", null, "(1 -1 1)", "(1 -1 1)"], "mean_distance_from_N_to_its_3_nearest_Ir_Å": [1.841, 1.844, 1.849, 1.866, 1.883]}, "barrier_eV": [1.992, 2.075, 2.122, 1.973, 1.845]}, "uniaxial_stress_along_[1 0 0]_unless_another_is_named": {"strain_%": [-1.0, 0.0, 1.0], "stress_GPa": [-5.1, 0.0, 4.96], "volume_change_per_unit_strain": 0.43, "lowest_form": {"mean_distance_from_N_to_its_4_nearest_Ir_Å": [1.893, 1.895, 1.898]}, "saddle": {"mean_distance_from_N_to_its_3_nearest_Ir_Å": [1.846, 1.849, 1.851]}, "barrier_eV": [2.069, 2.122, 2.079]}}, "run_times": ["PBEsol relaxation and search for lower states of the perfect supercell, in the DFT code (108 atoms): 86 s on 32 vCPUs (AMD EPYC).", "PBEsol relaxation and search for lower states, in the DFT code (109 atoms): 346 s on 32 vCPUs (AMD EPYC).", "PBEsol relaxations and searches for lower states under strain of the perfect supercell, in the DFT code, 4 runs (108 atoms): 189 to 735 s each on 32 vCPUs (AMD EPYC).", "PBEsol relaxations and searches for lower states under strain, in the DFT code, 3 runs (109 atoms): 594 to 2,603 s each on 32 vCPUs (AMD EPYC, Intel Xeon).", "PBEsol saddle search, in the DFT code (109 atoms): 1,203 s on 32 vCPUs (AMD EPYC).", "PBEsol saddle search and search for lower states, in the DFT code (109 atoms): 759 s on 32 vCPUs (AMD EPYC).", "PBEsol saddle searches and searches for lower states under strain, in the DFT code, 3 runs (109 atoms): 1,076 to 5,505 s each on 32 vCPUs (AMD EPYC).", "r²SCAN relaxation and search for lower states of the perfect supercell, in the DFT code (108 atoms): 136 s on 32 vCPUs (AMD EPYC).", "r²SCAN relaxation and search for lower states, in the DFT code (109 atoms): 700 s on 32 vCPUs (AMD EPYC).", "r²SCAN saddle search and search for lower states, in the DFT code (109 atoms): 1,277 s on 32 vCPUs (AMD EPYC).", "RPBE relaxation and search for lower states of the perfect supercell, in the DFT code (108 atoms): 94 s on 32 vCPUs (AMD EPYC).", "RPBE relaxation and search for lower states, in the DFT code (109 atoms): 355 s on 32 vCPUs (AMD EPYC).", "RPBE saddle search and search for lower states, in the DFT code (109 atoms): 768 s on 32 vCPUs (AMD EPYC)."]}